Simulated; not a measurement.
{"formula": "Pb0.622Sn0.378Se", "space_group": "Fm-3m", "property": "random alloy", "of": {"alloy": "Pb1-xSnxSe", "x": 0.378}, "method": {"name": "r²SCAN+rVV10 on a special quasirandom cell of 90 atoms, at 0 K and without the entropy of mixing; the gap is HSE06's without spin–orbit coupling, self-consistent on one k-point, plus what a dense mesh adds in the end members, and with degenerate band edges averaged", "program": "The DFT code, and icet 4.0 for the arrangement", "known_error": "In our tests on 27 semiconductors to which it gave under 1 eV, HSE06 missed the measured gap by 0.2 eV on average."}, "notes": ["The distances are means over each shared site's 6 nearest atoms.", "The formation energy is relative to fcc Pb, grey Sn and trigonal Se."], "caution": "Some of these results are doubtful; see the notes after them.", "structure": {"cell": {"a": 6.09}, "sites": [[{"Pb": 0.622, "Sn": 0.378}, "4a", 0, 0, 0], ["Se", "4b", 0.5, 0.5, 0.5]], "relaxed_in": "r²SCAN+rVV10", "starting_structure": "one between the relaxed PbSe and SnSe, both begun in the structure of PbSe, which is a measured one from the Crystallography Open Database"}, "values": {"band_gap_eV": 0.35, "band_gap_with_spin_orbit_eV": null, "gap_type": "direct", "valence_top_at": "L", "conduction_bottom_at": "L", "bowing_at_this_x_eV": null, "end_members_gaps_in_this_structure_eV": {"PbSe": 0.72}, "mixing_energy_meV_per_atom": 4.1, "interaction_parameter_eV_per_shared_site": 0.035, "formation_energy_eV_per_atom": -0.578, "density_g_per_cm3": 7.43, "volume_Å3_per_atom": 28.24, "volume_above_vegards_law_percent": 0.5, "mean_nearest_neighbour_distances_Å": {"Pb–Se": 3.06, "Sn–Se": 3.02}}, "ground_state": {"method": "r²SCAN+rVV10", "program": "dft", "energy_above_hull_meV_per_atom": 19}, "notes_on_the_results": {"notes": ["The gap with spin–orbit coupling has no value, since the coupling was calculated in r²SCAN+rVV10, whose gap is too small here, beside the coupling's strength in these elements, for its change to be carried over safely to HSE06.", "The bowing has no value, since SnSe has no gap without exact exchange, and in HSE06 its bands may come closer than the 0.10 eV at the points that were read, or be inverted.", "By a learned potential, SnSe would distort in this structure and gain 2 meV per atom. Its energy and volume leave that out, while the alloy's cell was free to distort, so the mixing energy may be too low, and the departure from Vegard's law may be the distortion's.", "Among measured and predicted phases the hull is of PbSe (Fm-3m) and SnSe (Pnma), and lies 15 meV per atom below the end members in this structure, from which the mixing energy is taken.", "The structure is the supercell's average, in PbSe's symmetry, and the atoms lie up to 0.13 Å from its sites. A learned potential took the relaxation's first steps, and DFT finished it."]}, "run_times": {"this_property": ["r²SCAN+rVV10 single point, 4 runs (2 atoms): from 3 s (6×6×6 k-mesh, spin-polarised) to 8 s (360 k-points) on 4 vCPUs (AMD EPYC), summing to 17 s.", "r²SCAN+rVV10 relaxation (2 atoms, 7×7×7 k-mesh, 4 steps): 10 s on 4 vCPUs (AMD EPYC 7R43).", "r²SCAN+rVV10 single point with band energies, 4 runs (2 atoms): from 3 s (7×7×7 k-mesh, bands at 73 k-points) to 11 s (45 k-points, bands at 3 k-points) on 4 vCPUs (Intel Xeon), summing to 27 s.", "r²SCAN+rVV10 single point with band energies (90 atoms, 1 k-point, bands at 16 k-points): 3.3 min on 16 vCPUs (Intel Xeon).", "r²SCAN+rVV10+SOC single point with band energies, 3 runs (2 atoms): from 4 s (6×6×6 k-mesh, bands at 6 k-points) to 18 s (45 k-points, bands at 3 k-points) on 4 vCPUs, summing to 40 s.", "r²SCAN+rVV10+SOC single point with density of states (2 atoms, 13×13×13 k-mesh): 9 s on 4 vCPUs (AMD EPYC).", "The learned potential PET-MAD, first guess at the structure, which DFT may not use (2 atoms): 12 s on 4 vCPUs (Intel Xeon).", "r²SCAN+rVV10 single point, 3 runs (2 atoms): from 5 s (9×9×9 k-mesh) to 7 s (360 k-points) on 4 vCPUs (AMD EPYC), summing to 18 s.", "r²SCAN+rVV10 relaxation (2 atoms, 7×7×7 k-mesh, 4 steps): 6 s on 4 vCPUs (AMD EPYC).", "r²SCAN+rVV10 relaxation (90 atoms, 2×2×2 k-mesh, 6 steps): 3.1 min on 16 vCPUs (AMD EPYC).", "r²SCAN+rVV10 single point with band energies, 6 runs (2 atoms, 432 k-points): from 4 s (bands at 26 k-points) to 9 s (bands at 416 k-points) on 4 vCPUs (AMD EPYC), summing to 33 s.", "The learned potential PET-MAD, relaxations of the shaken end members, with the choice of their supercell (90 atoms): 1.7 min on 4 vCPUs (AMD EPYC).", "HSE06 single point with band energies, 4 runs (2 atoms, bands at 3 k-points): from 6 s to 7 s (both of those: 45 k-points) on 16 vCPUs (Intel Xeon), summing to 27 s.", "icet and the learned potential PET-MAD, search for a special quasirandom structure, and its relaxation to start DFT from (90 atoms): 52 s on 4 vCPUs (AMD EPYC).", "HSE06 single point with unfolded bands (90 atoms, 1 k-point, bands at 1 k-point): 27 min on 32 vCPUs (AMD EPYC).", "HSE06 single point with unfolded bands (90 atoms, 1 k-point, bands at 1 k-point): 19 min on 60 vCPUs (Intel Xeon).", "r²SCAN+rVV10+SOC single point with band energies (90 atoms, 1 k-point, bands at 1 k-point): 2.2 min on 16 vCPUs (AMD EPYC).", "Together these used 36 vCPU-hours.", "Of these, the runs added for a random alloy's supercell (methods run: r²SCAN+rVV10, a learned potential, HSE06, r²SCAN+rVV10+SOC) used 36 vCPU-hours.", "A calculation may also rest on runs that weren't added for it.", "Its runs, timed or not, include those on its pure end members."]}}